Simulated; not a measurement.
{"formula": "La5Sc", "space_group": "Cmmm", "property": "magnetic ground state among collinear orders", "method": {"name": "r²SCAN", "program": "dft", "known_error": "On metals with no moment on V to Ni or in an f shell in our tests, it told rightly whether a magnet has a net moment or is an antiferromagnet in 4 of 7, gave moments to 7 of 18 that have no magnetic order, and made weak magnets' moments several times too large. Its competing phases and elements may have used any of our builds. Put on one zero, their energies agreed within 0.13 meV per atom in nine of ten, but about one magnetic run in fifty ended in another state."}, "notes": ["The moments are spins alone, and a site's is that within a sphere whose radius is about 0.4 of its atom's shortest bond.", "A label such as La1 counts that element's sites, in the structure's order.", "The polarisation is averaged over about 0.1 eV.", "r²SCAN can give a metal moments that are too large, or that the real one lacks, and can choose the wrong order."], "caution": "Some of these results are doubtful; see the notes after them.", "structure": {"cell": {"a": 5.228, "b": 15.642, "c": 5.222}, "sites": [["La", "2a", 0, 0, 0], ["La", "4i", 0, 0.3347, 0], ["La", "4j", 0, 0.1657, 0.5], ["Sc", "2c", 0.5, 0, 0.5]], "relaxed_in": "r²SCAN", "starting_structure": "a calculated one from the Alexandria database"}, "values": {"magnetic_order": "ferromagnetic", "kind_of_order_is_decided_in_this_method": false, "net_moment_μB_per_formula_unit": 1.04, "magnetisation_T": 0.057, "site_moments_μB": {"La1": 0.44, "La2": -0.09, "La3": -0.11, "Sc": 0.74}, "spin_polarisation_at_fermi_level_percent": 12, "list_of_orders": [{"order": "parallel spins", "energy_meV_per_magnetic_atom": 0}, {"order": "spins opposed in none of the La1–Sc pairs at 3.69 Å, none of the Sc–Sc pairs at 5.23 Å and half of the La1–Sc pairs at 8.25 Å (0.2 μB on La and 0.3 μB on Sc)", "energy_meV_per_magnetic_atom": 3.5}, {"order": "spins opposed in half of the La1–Sc pairs at 3.69 Å, all of the Sc–Sc pairs at 5.23 Å and half of the La1–Sc pairs at 8.25 Å (0.2 μB on La and 0.2 μB on Sc)", "energy_meV_per_magnetic_atom": 34}]}, "ground_state": {"method": "r²SCAN", "program": "dft", "energy_above_hull_meV_per_atom": 35}, "notes_on_the_results": {"notes": ["By their coarse meshes of k-points, the list's energies can be several meV off.", "The magnetic order is undecided, since the lowest states are too close to rank with confidence. One of them has opposed spins and no net moment, and the values are for another.", "This is the lowest state found from 11 collinear starts. The list's distances and energies, per magnetic atom, are from rougher runs with fewer k-points, on the structure relaxed from parallel spins. With the two compared states relaxed and with the full k-points, the best other state lies 0.1 meV per magnetic atom higher. The best other state turns over less often than the simplest orders do, as with two layers up and two down, or unevenly, as with one spin in four. Against parallel spins, the lowest of the simplest lies at +34 meV per magnetic atom in the rougher runs. The list leaves out further states, from +44 up. The atoms that count as magnetic here are 1/5 of the La and all of the Sc."]}}